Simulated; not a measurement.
{"formula": "Cu4SiP8", "space_group": "I4_1/a", "property": "point defect", "of": {"defect": "Cu vacancy"}, "method": {"name": "HSE06 supercell at one k-point, with the atoms held where r²SCAN left them after a search in PBEsol, and corrected for its size", "program": "VASP 6.6.1, with our DFT code for the band gap and the permittivities, our DFT code for the step to the valence-band top, and pydefect 0.10.1 for the correction", "known_error": "This sort of defect wasn't checked systematically, but donors' levels deeper than 0.1 eV were 0.3 eV from measured ones on average, and anion vacancies' 0.5 eV. Any check of this hybrid's levels against measurement, here or in the notes, used r²SCAN's step from the supercell's highest filled level to the valence-band top. None was repeated with the hybrid's own step, which is used here. That step is calculated in our DFT code, and is taken to be the same in VASP."}, "notes": ["Charges from +3 to −1 were calculated, in a supercell of 78 atoms whose images lie 12.1 Å apart. There, at one mean-value k-point, away from Γ, VASP relaxed eight defect structures with PBEsol, and then, with r²SCAN, the best at each charge that the defect held. A relaxation stops, often at its first step in the second functional, once it is predicted to gain under 4 meV more in the first or 8 meV in the second, and that gain is counted. One that runs out of steps may have up to 50 meV left. The size correction (after Kumagai and Oba) uses a static permittivity of 15.1 to 15.5 by axis.", "The remaining notes are on the crystal's structure and ground state.", "The gap in r²SCAN is typically 20 to 30% too narrow, by our tests."], "caution": "Some of these results are doubtful; see the notes after them.", "values": {"host_band_gap_eV": 1.92, "stable_charges": [0, -1], "further_charges_may_be_stable": true, "transition_levels": [{"charges": "0/-1", "above_valence_band_eV": null, "below_conduction_band_eV": null}]}, "structure": {"origin_choice": 2, "cell": {"a": 12.182, "c": 5.7}, "sites": [["Cu", "16f", 0.0121, 0.0481, 0.6893], ["Si", "4a", 0, 0.25, 0.125], ["P", "16f", 0.0886, 0.1356, 0.3715], ["P", "16f", 0.1536, 0.4776, 0.1041]], "relaxed_in": "r²SCAN", "starting_structure": "a calculated one from the Materials Project"}, "ground_state": {"method": "r²SCAN", "program": "our DFT code", "energy_above_hull_meV_per_atom": 8, "magnetic_order": "none"}, "notes_on_the_results": {"notes": ["VASP then ran HSE06 on two of the defect's structures and on the perfect cell, with the atoms held. Those are the states that were stable in r²SCAN or might become so, and the hybrid hasn't tested any other charge. The valence-band top is the perfect cell's highest level, moved by HSE06's own step from its k-point to the true top, and the gap of 1.9 eV is HSE06's by our DFT code. The step from the perfect cell's highest filled level to the valence-band top is 0.23 eV, by two HSE06 runs in our DFT code on r²SCAN's structures: the perfect supercell at its one k-point, and the crystal's own cell on a k-mesh. Having only one k-point shifts that level, usually downwards through the exact exchange, and counting the step from it cancels that error.", "As the Fermi level rises through the gap, the defect's charge goes from 0 to −1. (0/−1) isn't settled: at a charge of 0, no state was found that holds its hole, but with a calculated band mass of 2.8 free-electron masses that would be bound too tightly for a hydrogen-like model. It isn't known whether the defect can turn positive.", "Counting from the valence-band top, the study from r²SCAN's energies, in the same gap, has (0/−1) not settled.", "At a charge of −1, its 4 nearest P (at first 2.26 to 2.58 Å away) move about 0.05 Å outwards, and its nearest Cu (at first 2.47 Å away) moves about 0.2 Å inwards.", "In HSE06 some of the charge is in a band at a charge of 0, so that state is left out.", "These further numbers aren't settled. A state at a charge of 0 isn't counted, since some of the charge is in a band. If it is counted, then by HSE06's own states, at 0 and −1, (0/−1) lies 0.17 eV above the valence-band top. The energy of so spread a hole depends on the cell. At its one k-point, the perfect crystal's highest filled level lies 0.23 eV below the valence-band top, and the hole gains up to 0.10 eV by exchange with itself."]}, "run_times": {"this_property": ["Our DFT code, r²SCAN single point (26 atoms, 24 k-points): 16 s on 4 vCPUs (AMD EPYC).", "Our DFT code, HSE06 single point with band energies (26 atoms, 45 k-points, bands at 4 k-points): 5.0 min on 16 vCPUs (AMD EPYC).", "Our DFT code, r²SCAN single point with band energies (26 atoms, 45 k-points, bands at 4 k-points): 15 s on 4 vCPUs (AMD EPYC).", "Our DFT code, r²SCAN DFPT Γ-point phonons, permittivity and Born charges with their ground state (26 atoms, 45 k-points, further k-points of its own for the field's response): 1.7 min on 16 vCPUs (AMD EPYC).", "pydefect, finite-size charge corrections, 8 runs: 2 to 3 s each on 4 vCPUs (AMD EPYC), summing to 17 s.", "Our DFT code, HSE06 single point of the perfect supercell for the step to the valence-band top (78 atoms, 1 k-point): 15 s on 16 vCPUs (Intel Xeon).", "Our DFT code, HSE06 single point with band edges for the step to the valence-band top (26 atoms, 45 k-points): 42 s on 16 vCPUs (Intel Xeon).", "Its runs, timed or not, include those on the perfect crystal, and the semilocal search for the defect's structures."]}}